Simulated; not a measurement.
{"formula": "HoB4", "space_group": "P4/mbm", "property": "Bader charges", "method": {"name": "r²SCAN, with Bader's analysis of the density", "program": "our DFT code", "known_error": "In our tests on ten compounds of lanthanides with 4f in the core, our DFT code's charge on the lanthanide was 0.03 to 0.08 e higher than VASP's, and no other element's differed by more."}, "notes": ["Sites are numbered by element in the order of the structure's list, and are given only where an element's atoms differ by 0.05 e or more.", "A Bader charge is not an oxidation state: in a salt it's usually smaller, and in an alloy it also counts how the atoms share the space.", "Our own script averages the atoms' charges, and gives any maximum of the density on a bond between two like atoms of a non-metal or metalloid to those atoms.", "Electrons between the atoms, as in an electride, count as an atom's unless the density has a maximum there.", "The remaining notes are on the crystal's structure and ground state.", "Ho is calculated as trivalent, with its 4f electrons held in the core, so their moment and levels are left out. Its PAW file is pslibrary's, regenerated with an added f projector that was set by agreement with VASP."], "values": {"mean_charges_e": {"Ho": 1.72, "B": -0.43}, "charges_of_unlike_sites_e": {"B1": -0.46, "B2": -0.29, "B3": -0.48}, "mean_basin_volumes_Å3": {"Ho": 14.5, "B": 8.9}}, "structure": {"cell": {"a": 7.071, "c": 3.998}, "sites": [["Ho", "4g", 0.1821, 0.6821, 0], ["B", "4e", 0, 0, 0.203], ["B", "4h", 0.4127, 0.9127, 0.5], ["B", "8j", 0.0386, 0.1761, 0.5]], "relaxed_in": "r²SCAN", "starting_structure": "a calculated one from the Materials Project"}, "ground_state": {"method": "r²SCAN", "program": "our DFT code", "energy_above_hull_meV_per_atom": 0, "magnetic_order_without_4f_moments": "none"}, "run_times": {"this_property": ["Our DFT code, r²SCAN single point with Bader charges (20 atoms, 448 k-points): 22 s on 16 vCPUs (AMD EPYC)."]}}